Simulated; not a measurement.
{"material": "amorphous Sc₀.₇Si₀.₃O₁.₄₁N₀.₁₆ on GaN", "family": "amorphous insulators on GaN and silicon carbide", "design": {"channel": "GaN", "host": "Sc", "guest": "Si", "share": 0.3, "nitrogen": 0.1}, "what": "one periodic stack of amorphous Sc₀.₇Si₀.₃O₁.₄₁N₀.₁₆ and GaN(0001), with two interfaces", "formula": "Ga120Sc32H18N128O73Si14", "method": "Quenched from the melt with the learned potential PET-MAD, and partly relaxed in r²SCAN with the channel's inner planes held. The barriers use this stack's line-up, HSE06 edges for the channel, and dielectric-dependent PBE0 edges for the vibrating glass. The channel is two mirrored halves, whose backs are capped with hydrogen and face each other across a gap.", "check_against_measurements": {"summary": "Barriers for holes were compared with 18 photoemission values from three groups, mostly of simple oxides on GaN. A change of insulator within one group's values was 0.63 eV off, against 1.03 eV for predicting no change, but among the metal oxides alone it was hardly better than predicting no change. Barriers for electrons failed the same check (1.6 eV off, no better than no change), and oxynitrides, the interface's own dipole and the other properties are unchecked.", "properties": {"barrier for holes": {"bar": "missed, with an error in a change of 0.63 eV, where 0.5 was allowed and predicting no change gives 1.03", "least_change_taken_as_resolved": "0.65 eV"}}, "failed": {"barrier for electrons": "an error in a change of 1.63 eV, against a bar of 0.50 and 1.60 for predicting no change"}}, "known_limit": "Against 12 measured cases on GaN and SiC, ten of this method's conduction edges were within about 0.8 eV, as often high as low. MgO's was about 3 eV too low, and that of an oxide of Al and Ti 1.5 eV too high. So a change in the barrier for electrons between insulators was no better than predicting none.", "caveats": ["By our own rule, a cell is partly crystallised if its cations' strongest Bragg peak is over half a perfect crystal's. Glassy ones have 0.15 to 0.4 of it, and some lie between.", "The hybrid's gaps of these glasses can miss those of real films by about 2 eV either way. Silica's is 9.9 eV against a measured 8.9 (Afanas'ev and Stesmans, 2000), and MgO's barriers on GaN are 2.3 eV for holes and 0.1 for electrons, against a measured 1.2 and 2.8 (Supardan and colleagues, 2019)."], "quench_ps": 13.8, "partly_crystallised": false, "strongest_bragg_peak_of_the_cations": 0.31, "barriers_ev": {"electrons": 2.316, "holes": 0.42}, "r2scan_gap_at_one_k_point_ev": 1.899, "largest_force_left_ev_angstrom": 0.078, "structure_from_learned_potential": {"lattice_angstrom": [[9.567, 5.524, 0.0], [-9.567, 5.524, 0.0], [0.0, 0.0, 46.523]], "sites_fractional": [["Ga", 0.9987, 0.4976, 0.6039], ["Ga", 0.1632, 0.8291, 0.6038], ["Ga", 0.9968, 0.9948, 0.6023], ["Ga", 0.167, 0.3304, 0.6045], ["Ga", 0.3338, 0.6657, 0.6036], ["Ga", 0.3328, 0.1641, 0.6027], ["Ga", 0.4974, 0.4954, 0.6033], ["Ga", 0.6681, 0.8316, 0.6017], ["Ga", 0.5017, 0.9976, 0.6003], ["Ga", 0.6646, 0.3279, 0.6023], ["Ga", 0.8358, 0.6645, 0.6015], ["Ga", 0.834, 0.1647, 0.6036], ["N", 0.1671, 0.6634, 0.5899], ["N", 0.3315, 0.9954, 0.59], ["N", 0.1657, 0.1651, 0.5892], ["N", 0.3324, 0.4981, 0.5904], ["N", 0.4996, 0.8286, 0.5881], ["N", 0.4991, 0.3317, 0.5889], ["N", 0.6664, 0.6626, 0.5899], ["N", 0.8315, 0.9984, 0.589], ["N", 0.6681, 0.1641, 0.5882], ["N", 0.8319, 0.4953, 0.5891], ["N", 0.9997, 0.8304, 0.5881], ["N", 0.0019, 0.333, 0.5902], ["Ga", 0.1668, 0.6662, 0.5477], ["Ga", 0.3324, 0.9992, 0.5474], ["Ga", 0.1665, 0.1669, 0.5475], ["Ga", 0.3329, 0.4996, 0.5478], ["Ga", 0.4997, 0.8321, 0.5467], ["Ga", 0.4999, 0.3332, 0.5472], ["Ga", 0.6666, 0.6659, 0.5473], ["Ga", 0.8333, 0.0003, 0.5472], ["Ga", 0.6675, 0.1667, 0.5468], ["Ga", 0.8334, 0.4991, 0.5472], ["Ga", 0.0004, 0.8333, 0.5468], ["Ga", 0.0006, 0.3335, 0.5479], ["N", 0.0, 0.5, 0.5335], ["N", 0.1667, 0.8333, 0.5335], ["N", 0.0, 0.0, 0.5335], ["N", 0.1667, 0.3333, 0.5335], ["N", 0.3333, 0.6667, 0.5335], ["N", 0.3333, 0.1667, 0.5335], ["N", 0.5, 0.5, 0.5335], ["N", 0.6667, 0.8333, 0.5335], ["N", 0.5, 0.0, 0.5335], ["N", 0.6667, 0.3333, 0.5335], ["N", 0.8333, 0.6667, 0.5335], ["N", 0.8333, 0.1667, 0.5335], ["Ga", 0.0, 0.5, 0.4914], ["Ga", 0.1667, 0.8333, 0.4914], ["Ga", 0.0, 0.0, 0.4914], ["Ga", 0.1667, 0.3333, 0.4914], ["Ga", 0.3333, 0.6667, 0.4914], ["Ga", 0.3333, 0.1667, 0.4914], ["Ga", 0.5, 0.5, 0.4914], ["Ga", 0.6667, 0.8333, 0.4914], ["Ga", 0.5, 0.0, 0.4914], ["Ga", 0.6667, 0.3333, 0.4914], ["Ga", 0.8333, 0.6667, 0.4914], ["Ga", 0.8333, 0.1667, 0.4914], ["N", 0.1667, 0.6667, 0.4777], ["N", 0.3333, 1.0, 0.4777], ["N", 0.1667, 0.1667, 0.4777], ["N", 0.3333, 0.5, 0.4777], ["N", 0.5, 0.8333, 0.4777], ["N", 0.5, 0.3333, 0.4777], ["N", 0.6667, 0.6667, 0.4777], ["N", 0.8333, 1.0, 0.4777], ["N", 0.6667, 0.1667, 0.4777], ["N", 0.8333, 0.5, 0.4777], ["N", 0.0, 0.8333, 0.4777], ["N", 1.0, 0.3333, 0.4777], ["Ga", 0.1667, 0.6667, 0.4356], ["Ga", 0.3333, 1.0, 0.4356], ["Ga", 0.1667, 0.1667, 0.4356], ["Ga", 0.3333, 0.5, 0.4356], ["Ga", 0.5, 0.8333, 0.4356], ["Ga", 0.5, 0.3333, 0.4356], ["Ga", 0.6667, 0.6667, 0.4356], ["Ga", 0.8333, 1.0, 0.4356], ["Ga", 0.6667, 0.1667, 0.4356], ["Ga", 0.8333, 0.5, 0.4356], ["Ga", 0.0, 0.8333, 0.4356], ["Ga", 1.0, 0.3333, 0.4356], ["N", 0.0, 0.5, 0.4219], ["N", 0.1667, 0.8333, 0.4219], ["N", 0.0, 0.0, 0.4219], ["N", 0.1667, 0.3333, 0.4219], ["N", 0.3333, 0.6667, 0.4219], ["N", 0.3333, 0.1667, 0.4219], ["N", 0.5, 0.5, 0.4219], ["N", 0.6667, 0.8333, 0.4219], ["N", 0.5, 0.0, 0.4219], ["N", 0.6667, 0.3333, 0.4219], ["N", 0.8333, 0.6667, 0.4219], ["N", 0.8333, 0.1667, 0.4219], ["Ga", 0.0, 0.5, 0.3798], ["Ga", 0.1667, 0.8333, 0.3798], ["Ga", 0.0, 0.0, 0.3798], ["Ga", 0.1667, 0.3333, 0.3798], ["Ga", 0.3333, 0.6667, 0.3798], ["Ga", 0.3333, 0.1667, 0.3798], ["Ga", 0.5, 0.5, 0.3798], ["Ga", 0.6667, 0.8333, 0.3798], ["Ga", 0.5, 0.0, 0.3798], ["Ga", 0.6667, 0.3333, 0.3798], ["Ga", 0.8333, 0.6667, 0.3798], ["Ga", 0.8333, 0.1667, 0.3798], ["N", 0.1667, 0.6667, 0.366], ["N", 0.3333, 1.0, 0.366], ["N", 0.1667, 0.1667, 0.366], ["N", 0.3333, 0.5, 0.366], ["N", 0.5, 0.8333, 0.366], ["N", 0.5, 0.3333, 0.366], ["N", 0.6667, 0.6667, 0.366], ["N", 0.8333, 1.0, 0.366], ["N", 0.6667, 0.1667, 0.366], ["N", 0.8333, 0.5, 0.366], ["N", 0.0, 0.8333, 0.366], ["N", 1.0, 0.3333, 0.366], ["H", 0.3333, 1.0, 0.3441], ["H", 0.1667, 0.1667, 0.3441], ["H", 0.3333, 0.5, 0.3441], ["H", 0.5, 0.8333, 0.3441], ["H", 0.6667, 0.6667, 0.3441], ["H", 0.6667, 0.1667, 0.3441], ["H", 0.8333, 0.5, 0.3441], ["H", 0.0, 0.8333, 0.3441], ["H", 1.0, 0.3333, 0.3441], ["Ga", 0.0059, 0.5032, 0.9984], ["Ga", 0.1711, 0.8373, 0.9996], ["Ga", 0.0029, 0.0066, 0.0057], ["Ga", 0.1687, 0.3348, 0.9981], ["Ga", 0.3363, 0.6697, 0.9988], ["Ga", 0.3354, 0.1699, 0.0053], ["Ga", 0.5043, 0.5068, 0.001], ["Ga", 0.6707, 0.8404, 0.0018], ["Ga", 0.5032, 0.0087, 0.9999], ["Ga", 0.6711, 0.3439, 0.9973], ["Ga", 0.8377, 0.679, 0.9999], ["Ga", 0.8354, 0.1746, 0.9986], ["N", 0.1705, 0.6702, 0.0133], ["N", 0.3359, 0.001, 0.0151], ["N", 0.1687, 0.1731, 0.0163], ["N", 0.3341, 0.5027, 0.013], ["N", 0.502, 0.8388, 0.0128], ["N", 0.505, 0.3395, 0.0138], ["N", 0.6712, 0.6741, 0.0147], ["N", 0.835, 0.0087, 0.0148], ["N", 0.6693, 0.1762, 0.0129], ["N", 0.8394, 0.5098, 0.0116], ["N", 0.0052, 0.8381, 0.0142], ["N", 0.0037, 0.337, 0.0133], ["Ga", 0.1671, 0.6665, 0.0553], ["Ga", 0.3336, 0.9988, 0.0565], ["Ga", 0.1671, 0.1688, 0.0574], ["Ga", 0.3326, 0.5, 0.0553], ["Ga", 0.4995, 0.8337, 0.0555], ["Ga", 0.5023, 0.335, 0.0561], ["Ga", 0.6675, 0.6676, 0.0563], ["Ga", 0.8327, 0.0018, 0.0566], ["Ga", 0.6673, 0.1683, 0.0551], ["Ga", 0.8345, 0.501, 0.0548], ["Ga", 0.0009, 0.8327, 0.0564], ["Ga", 0.0008, 0.3337, 0.0552], ["N", 0.0, 0.5, 0.0696], ["N", 0.1667, 0.8333, 0.0696], ["N", 0.0, 0.0, 0.0696], ["N", 0.1667, 0.3333, 0.0696], ["N", 0.3333, 0.6667, 0.0696], ["N", 0.3333, 0.1667, 0.0696], ["N", 0.5, 0.5, 0.0696], ["N", 0.6667, 0.8333, 0.0696], ["N", 0.5, 0.0, 0.0696], ["N", 0.6667, 0.3333, 0.0696], ["N", 0.8333, 0.6667, 0.0696], ["N", 0.8333, 0.1667, 0.0696], ["Ga", 0.0, 0.5, 0.1116], ["Ga", 0.1667, 0.8333, 0.1116], ["Ga", 0.0, 0.0, 0.1116], ["Ga", 0.1667, 0.3333, 0.1116], ["Ga", 0.3333, 0.6667, 0.1116], ["Ga", 0.3333, 0.1667, 0.1116], ["Ga", 0.5, 0.5, 0.1116], ["Ga", 0.6667, 0.8333, 0.1116], ["Ga", 0.5, 0.0, 0.1116], ["Ga", 0.6667, 0.3333, 0.1116], ["Ga", 0.8333, 0.6667, 0.1116], ["Ga", 0.8333, 0.1667, 0.1116], ["N", 0.1667, 0.6667, 0.1254], ["N", 0.3333, 1.0, 0.1254], ["N", 0.1667, 0.1667, 0.1254], ["N", 0.3333, 0.5, 0.1254], ["N", 0.5, 0.8333, 0.1254], ["N", 0.5, 0.3333, 0.1254], ["N", 0.6667, 0.6667, 0.1254], ["N", 0.8333, 1.0, 0.1254], ["N", 0.6667, 0.1667, 0.1254], ["N", 0.8333, 0.5, 0.1254], ["N", 0.0, 0.8333, 0.1254], ["N", 1.0, 0.3333, 0.1254], ["Ga", 0.1667, 0.6667, 0.1675], ["Ga", 0.3333, 1.0, 0.1675], ["Ga", 0.1667, 0.1667, 0.1675], ["Ga", 0.3333, 0.5, 0.1675], ["Ga", 0.5, 0.8333, 0.1675], ["Ga", 0.5, 0.3333, 0.1675], ["Ga", 0.6667, 0.6667, 0.1675], ["Ga", 0.8333, 1.0, 0.1675], ["Ga", 0.6667, 0.1667, 0.1675], ["Ga", 0.8333, 0.5, 0.1675], ["Ga", 0.0, 0.8333, 0.1675], ["Ga", 1.0, 0.3333, 0.1675], ["N", 0.0, 0.5, 0.1812], ["N", 0.1667, 0.8333, 0.1812], ["N", 0.0, 0.0, 0.1812], ["N", 0.1667, 0.3333, 0.1812], ["N", 0.3333, 0.6667, 0.1812], ["N", 0.3333, 0.1667, 0.1812], ["N", 0.5, 0.5, 0.1812], ["N", 0.6667, 0.8333, 0.1812], ["N", 0.5, 0.0, 0.1812], ["N", 0.6667, 0.3333, 0.1812], ["N", 0.8333, 0.6667, 0.1812], ["N", 0.8333, 0.1667, 0.1812], ["Ga", 0.0, 0.5, 0.2233], ["Ga", 0.1667, 0.8333, 0.2233], ["Ga", 0.0, 0.0, 0.2233], ["Ga", 0.1667, 0.3333, 0.2233], ["Ga", 0.3333, 0.6667, 0.2233], ["Ga", 0.3333, 0.1667, 0.2233], ["Ga", 0.5, 0.5, 0.2233], ["Ga", 0.6667, 0.8333, 0.2233], ["Ga", 0.5, 0.0, 0.2233], ["Ga", 0.6667, 0.3333, 0.2233], ["Ga", 0.8333, 0.6667, 0.2233], ["Ga", 0.8333, 0.1667, 0.2233], ["N", 0.1667, 0.6667, 0.2371], ["N", 0.3333, 1.0, 0.2371], ["N", 0.1667, 0.1667, 0.2371], ["N", 0.3333, 0.5, 0.2371], ["N", 0.5, 0.8333, 0.2371], ["N", 0.5, 0.3333, 0.2371], ["N", 0.6667, 0.6667, 0.2371], ["N", 0.8333, 1.0, 0.2371], ["N", 0.6667, 0.1667, 0.2371], ["N", 0.8333, 0.5, 0.2371], ["N", 0.0, 0.8333, 0.2371], ["N", 1.0, 0.3333, 0.2371], ["H", 0.3333, 1.0, 0.259], ["H", 0.1667, 0.1667, 0.259], ["H", 0.3333, 0.5, 0.259], ["H", 0.5, 0.8333, 0.259], ["H", 0.6667, 0.6667, 0.259], ["H", 0.6667, 0.1667, 0.259], ["H", 0.8333, 0.5, 0.259], ["H", 0.0, 0.8333, 0.259], ["H", 1.0, 0.3333, 0.259], ["Si", 0.8458, 0.8785, 0.9491], ["N", 0.324, 0.2901, 0.6995], ["O", 0.3988, 0.0071, 0.7374], ["N", 0.8326, 0.1198, 0.8491], ["O", 0.3508, 0.6746, 0.9581], ["N", 0.5289, 0.6974, 0.9105], ["Si", 0.506, 0.7643, 0.7109], ["Sc", 0.3182, 0.4699, 0.6766], ["O", 0.1944, 0.7293, 0.8308], ["Sc", 0.2513, 0.8205, 0.8737], ["Sc", 0.4021, 0.6691, 0.7683], ["O", 0.2289, 0.9388, 0.7831], ["O", 0.3392, 0.5877, 0.8094], ["Si", 0.2988, 0.8839, 0.7585], ["O", 0.6505, 0.3656, 0.8762], ["N", 0.5949, 0.1802, 0.8006], ["O", 0.7858, 0.9957, 0.7938], ["Sc", 0.0572, 0.7838, 0.8138], ["Sc", 0.0274, 0.8181, 0.719], ["O", 0.7054, 0.8755, 0.9619], ["Sc", 0.1781, 0.6723, 0.9371], ["O", 0.5116, 0.6425, 0.6917], ["Sc", 0.5184, 0.8522, 0.9345], ["Sc", 0.7376, 0.9671, 0.8833], ["Sc", 0.1144, 0.5227, 0.807], ["Si", 0.9138, 0.7498, 0.8742], ["O", 0.4964, 0.4187, 0.9131], ["Si", 0.9892, 0.6575, 0.6551], ["O", 0.874, 0.7953, 0.7416], ["O", 0.0822, 0.8658, 0.8812], ["O", 0.1249, 0.7938, 0.6423], ["Sc", 0.6665, 0.1609, 0.6651], ["N", 0.0542, 0.4109, 0.8572], ["O", 0.1851, 0.0936, 0.9209], ["O", 0.6788, 0.3735, 0.9575], ["Sc", 0.1906, 0.109, 0.786], ["O", 0.17, 0.3288, 0.6451], ["Sc", 0.7494, 0.832, 0.7657], ["O", 0.6433, 0.8111, 0.6423], ["O", 0.8367, 0.1826, 0.6428], ["O", 0.6611, 0.4916, 0.6883], ["O", 0.0007, 0.9317, 0.8011], ["O", 0.8445, 0.6564, 0.6421], ["O", 0.5022, 0.0223, 0.9597], ["O", 0.5538, 0.2139, 0.6942], ["O", 0.9131, 0.6581, 0.847], ["O", 0.3663, 0.2517, 0.8704], ["Si", 0.2627, 0.2111, 0.8431], ["Sc", 0.0018, 0.3262, 0.9342], ["Sc", 0.6793, 0.2024, 0.9327], ["O", 0.6351, 0.3258, 0.7489], ["Si", 0.9937, 0.2367, 0.8631], ["O", 0.1806, 0.8308, 0.9599], ["Si", 0.1607, 0.1764, 0.7152], ["O", 0.1646, 0.7706, 0.7398], ["Sc", 0.0447, 0.033, 0.8904], ["O", 0.1847, 0.5328, 0.7659], ["O", 0.1951, 0.4791, 0.9122], ["O", 0.3349, 0.8532, 0.9144], ["O", 0.4208, 0.9466, 0.8483], ["O", 0.5361, 0.8837, 0.6865], ["O", 0.3964, 0.217, 0.7717], ["O", 0.5126, 0.5616, 0.8558], ["O", 0.6092, 0.823, 0.7379], ["Sc", 0.335, 0.0131, 0.9372], ["O", 0.0944, 0.6231, 0.8926], ["O", 0.9785, 0.6629, 0.6897], ["Sc", 0.4037, 0.0302, 0.8134], ["O", 0.9168, 0.4909, 0.7381], ["O", 0.9823, 0.1878, 0.8979], ["O", 0.8323, 0.7283, 0.9594], ["O", 0.8645, 0.9182, 0.9159], ["Sc", 0.4924, 0.513, 0.8149], ["O", 0.8239, 0.2917, 0.6916], ["Si", 0.5122, 0.8328, 0.6527], ["O", 0.2887, 0.1321, 0.9671], ["Si", 0.1704, 0.5326, 0.8805], ["O", 0.6324, 0.2898, 0.6409], ["N", 0.0921, 0.1586, 0.8513], ["O", 0.6491, 0.0226, 0.9119], ["Si", 0.5594, 0.2891, 0.7818], ["N", 0.1687, 0.3003, 0.9575], ["O", 0.1575, 0.4759, 0.6934], ["Sc", 0.9935, 0.3161, 0.6715], ["O", 0.3882, 0.8407, 0.7818], ["O", 0.3681, 0.6906, 0.6439], ["O", 0.9999, 0.0083, 0.9639], ["O", 0.0452, 0.187, 0.6947], ["O", 0.5803, 0.6722, 0.7853], ["O", 0.9133, 0.3513, 0.7974], ["Sc", 0.6663, 0.6386, 0.6654], ["O", 0.3539, 0.6936, 0.7258], ["Sc", 0.3865, 0.5151, 0.9327], ["Sc", 0.4318, 0.1914, 0.7272], ["Si", 0.5002, 0.3021, 0.8917], ["O", 0.1432, 0.1658, 0.7496], ["O", 0.5268, 0.9775, 0.6395], ["O", 0.8328, 0.1996, 0.9594], ["Si", 0.4939, 0.6746, 0.8749], ["O", 0.3132, 0.3172, 0.816], ["O", 0.4969, 0.4894, 0.6443], ["O", 0.2588, 0.0738, 0.8287], ["Sc", 0.1269, 0.5706, 0.7286], ["O", 0.8505, 0.3491, 0.9111], ["O", 0.5892, 0.8236, 0.8563], ["O", 0.5301, 0.5354, 0.9622], ["O", 0.9916, 0.9891, 0.6408], ["N", 0.3296, 0.6579, 0.8686], ["O", 0.3281, 0.1697, 0.6421], ["Sc", 0.4925, 0.3152, 0.6664], ["O", 0.6303, 0.4426, 0.7968], ["O", 0.4841, 0.1734, 0.9125], ["O", 0.8651, 0.8649, 0.864], ["O", 0.0014, 0.6203, 0.7917], ["O", 0.9882, 0.5137, 0.6441], ["O", 0.138, 0.0203, 0.7038], ["Sc", 0.6777, 0.5333, 0.9359], ["Sc", 0.767, 0.1601, 0.809], ["Sc", 0.1458, 0.1233, 0.6614], ["O", 0.0398, 0.5037, 0.9593], ["Sc", 0.8564, 0.4695, 0.8789], ["O", 0.8326, 0.6336, 0.8997], ["Sc", 0.4058, 0.7688, 0.8304], ["Sc", 0.8985, 0.9872, 0.8275], ["Si", 0.1634, 0.1482, 0.9517], ["Sc", 0.8379, 0.4597, 0.777], ["Sc", 0.7547, 0.4044, 0.7106]]}, "structure_after_r2scan": {"lattice_angstrom": [[9.567, 5.524, 0.0], [-9.567, 5.524, 0.0], [0.0, 0.0, 46.523]], "sites_fractional": [["Ga", 0.9965, 0.4961, 0.6038], ["Ga", 0.1605, 0.8266, 0.6041], ["Ga", 0.9948, 0.9931, 0.6022], ["Ga", 0.1648, 0.3284, 0.6048], ["Ga", 0.3318, 0.6641, 0.6033], ["Ga", 0.3304, 0.1622, 0.6028], ["Ga", 0.4954, 0.4936, 0.6035], ["Ga", 0.6662, 0.83, 0.6019], ["Ga", 0.5, 0.9959, 0.6005], ["Ga", 0.6625, 0.3262, 0.6026], ["Ga", 0.8335, 0.663, 0.6017], ["Ga", 0.8318, 0.1632, 0.6037], ["N", 0.1652, 0.662, 0.5898], ["N", 0.3294, 0.9934, 0.5902], ["N", 0.1639, 0.1637, 0.5892], ["N", 0.3305, 0.4963, 0.5904], ["N", 0.4982, 0.8273, 0.5881], ["N", 0.497, 0.3299, 0.589], ["N", 0.6644, 0.6612, 0.59], ["N", 0.8294, 0.9967, 0.589], ["N", 0.6661, 0.1628, 0.5883], ["N", 0.8297, 0.4939, 0.5892], ["N", 0.9977, 0.8285, 0.5882], ["N", 0.0001, 0.3316, 0.5904], ["Ga", 0.1666, 0.6662, 0.5478], ["Ga", 0.3321, 0.9989, 0.5476], ["Ga", 0.1663, 0.1669, 0.5476], ["Ga", 0.3326, 0.4993, 0.5479], ["Ga", 0.4997, 0.8322, 0.5467], ["Ga", 0.4998, 0.3331, 0.5473], ["Ga", 0.6664, 0.6658, 0.5475], ["Ga", 0.833, 0.0002, 0.5473], ["Ga", 0.6674, 0.1667, 0.547], ["Ga", 0.8331, 0.499, 0.5473], ["Ga", 0.0002, 0.8331, 0.547], ["Ga", 0.0005, 0.3334, 0.5481], ["N", 0.0, 0.5, 0.5335], ["N", 0.1667, 0.8333, 0.5335], ["N", 0.0, 0.0, 0.5335], ["N", 0.1667, 0.3333, 0.5335], ["N", 0.3333, 0.6667, 0.5335], ["N", 0.3333, 0.1667, 0.5335], ["N", 0.5, 0.5, 0.5335], ["N", 0.6667, 0.8333, 0.5335], ["N", 0.5, 0.0, 0.5335], ["N", 0.6667, 0.3333, 0.5335], ["N", 0.8333, 0.6667, 0.5335], ["N", 0.8333, 0.1667, 0.5335], ["Ga", 0.0, 0.5, 0.4914], ["Ga", 0.1667, 0.8333, 0.4914], ["Ga", 0.0, 0.0, 0.4914], ["Ga", 0.1667, 0.3333, 0.4914], ["Ga", 0.3333, 0.6667, 0.4914], ["Ga", 0.3333, 0.1667, 0.4914], ["Ga", 0.5, 0.5, 0.4914], ["Ga", 0.6667, 0.8333, 0.4914], ["Ga", 0.5, 0.0, 0.4914], ["Ga", 0.6667, 0.3333, 0.4914], ["Ga", 0.8333, 0.6667, 0.4914], ["Ga", 0.8333, 0.1667, 0.4914], ["N", 0.1667, 0.6667, 0.4777], ["N", 0.3333, 1.0, 0.4777], ["N", 0.1667, 0.1667, 0.4777], ["N", 0.3333, 0.5, 0.4777], ["N", 0.5, 0.8333, 0.4777], ["N", 0.5, 0.3333, 0.4777], ["N", 0.6667, 0.6667, 0.4777], ["N", 0.8333, 1.0, 0.4777], ["N", 0.6667, 0.1667, 0.4777], ["N", 0.8333, 0.5, 0.4777], ["N", 0.0, 0.8333, 0.4777], ["N", 1.0, 0.3333, 0.4777], ["Ga", 0.1667, 0.6667, 0.4356], ["Ga", 0.3333, 1.0, 0.4356], ["Ga", 0.1667, 0.1667, 0.4356], ["Ga", 0.3333, 0.5, 0.4356], ["Ga", 0.5, 0.8333, 0.4356], ["Ga", 0.5, 0.3333, 0.4356], ["Ga", 0.6667, 0.6667, 0.4356], ["Ga", 0.8333, 1.0, 0.4356], ["Ga", 0.6667, 0.1667, 0.4356], ["Ga", 0.8333, 0.5, 0.4356], ["Ga", 0.0, 0.8333, 0.4356], ["Ga", 1.0, 0.3333, 0.4356], ["N", 0.0, 0.5, 0.4219], ["N", 0.1667, 0.8333, 0.4219], ["N", 0.0, 0.0, 0.4219], ["N", 0.1667, 0.3333, 0.4219], ["N", 0.3333, 0.6667, 0.4219], ["N", 0.3333, 0.1667, 0.4219], ["N", 0.5, 0.5, 0.4219], ["N", 0.6667, 0.8333, 0.4219], ["N", 0.5, 0.0, 0.4219], ["N", 0.6667, 0.3333, 0.4219], ["N", 0.8333, 0.6667, 0.4219], ["N", 0.8333, 0.1667, 0.4219], ["Ga", 0.0, 0.5, 0.3798], ["Ga", 0.1667, 0.8333, 0.3798], ["Ga", 0.0, 0.0, 0.3798], ["Ga", 0.1667, 0.3333, 0.3798], ["Ga", 0.3333, 0.6667, 0.3798], ["Ga", 0.3333, 0.1667, 0.3798], ["Ga", 0.5, 0.5, 0.3798], ["Ga", 0.6667, 0.8333, 0.3798], ["Ga", 0.5, 0.0, 0.3798], ["Ga", 0.6667, 0.3333, 0.3798], ["Ga", 0.8333, 0.6667, 0.3798], ["Ga", 0.8333, 0.1667, 0.3798], ["N", 0.1667, 0.6667, 0.366], ["N", 0.3333, 1.0, 0.366], ["N", 0.1667, 0.1667, 0.366], ["N", 0.3333, 0.5, 0.366], ["N", 0.5, 0.8333, 0.366], ["N", 0.5, 0.3333, 0.366], ["N", 0.6667, 0.6667, 0.366], ["N", 0.8333, 1.0, 0.366], ["N", 0.6667, 0.1667, 0.366], ["N", 0.8333, 0.5, 0.366], ["N", 0.0, 0.8333, 0.366], ["N", 1.0, 0.3333, 0.366], ["H", 0.3333, 1.0, 0.3441], ["H", 0.1667, 0.1667, 0.3441], ["H", 0.3333, 0.5, 0.3441], ["H", 0.5, 0.8333, 0.3441], ["H", 0.6667, 0.6667, 0.3441], ["H", 0.6667, 0.1667, 0.3441], ["H", 0.8333, 0.5, 0.3441], ["H", 0.0, 0.8333, 0.3441], ["H", 1.0, 0.3333, 0.3441], ["Ga", 0.0054, 0.5022, 0.9981], ["Ga", 0.1703, 0.836, 0.9994], ["Ga", 0.0023, 0.0057, 0.0056], ["Ga", 0.168, 0.3333, 0.9979], ["Ga", 0.3356, 0.6688, 0.9986], ["Ga", 0.3346, 0.1686, 0.005], ["Ga", 0.5036, 0.506, 0.0007], ["Ga", 0.67, 0.8395, 0.0017], ["Ga", 0.5026, 0.0079, 0.9996], ["Ga", 0.6702, 0.3428, 0.9971], ["Ga", 0.8368, 0.6779, 0.9998], ["Ga", 0.8347, 0.1738, 0.9984], ["N", 0.1701, 0.6692, 0.0133], ["N", 0.3354, 0.0001, 0.015], ["N", 0.1681, 0.1718, 0.0163], ["N", 0.3337, 0.502, 0.0129], ["N", 0.5016, 0.8381, 0.0128], ["N", 0.5041, 0.3386, 0.0137], ["N", 0.6706, 0.6732, 0.0147], ["N", 0.8348, 0.008, 0.0148], ["N", 0.6689, 0.1755, 0.0128], ["N", 0.8388, 0.5091, 0.0115], ["N", 0.0045, 0.8373, 0.0142], ["N", 0.0032, 0.3362, 0.0132], ["Ga", 0.167, 0.6664, 0.0551], ["Ga", 0.3335, 0.9987, 0.0563], ["Ga", 0.167, 0.1687, 0.0573], ["Ga", 0.3325, 0.4999, 0.0551], ["Ga", 0.4994, 0.8337, 0.0553], ["Ga", 0.5022, 0.335, 0.0558], ["Ga", 0.6674, 0.6674, 0.0562], ["Ga", 0.8327, 0.0018, 0.0564], ["Ga", 0.6672, 0.1683, 0.055], ["Ga", 0.8344, 0.501, 0.0546], ["Ga", 0.0008, 0.8326, 0.0562], ["Ga", 0.0007, 0.3336, 0.055], ["N", 0.0, 0.5, 0.0696], ["N", 0.1667, 0.8333, 0.0696], ["N", 0.0, 0.0, 0.0696], ["N", 0.1667, 0.3333, 0.0696], ["N", 0.3333, 0.6667, 0.0696], ["N", 0.3333, 0.1667, 0.0696], ["N", 0.5, 0.5, 0.0696], ["N", 0.6667, 0.8333, 0.0696], ["N", 0.5, 0.0, 0.0696], ["N", 0.6667, 0.3333, 0.0696], ["N", 0.8333, 0.6667, 0.0696], ["N", 0.8333, 0.1667, 0.0696], ["Ga", 0.0, 0.5, 0.1116], ["Ga", 0.1667, 0.8333, 0.1116], ["Ga", 0.0, 0.0, 0.1116], ["Ga", 0.1667, 0.3333, 0.1116], ["Ga", 0.3333, 0.6667, 0.1116], ["Ga", 0.3333, 0.1667, 0.1116], ["Ga", 0.5, 0.5, 0.1116], ["Ga", 0.6667, 0.8333, 0.1116], ["Ga", 0.5, 0.0, 0.1116], ["Ga", 0.6667, 0.3333, 0.1116], ["Ga", 0.8333, 0.6667, 0.1116], ["Ga", 0.8333, 0.1667, 0.1116], ["N", 0.1667, 0.6667, 0.1254], ["N", 0.3333, 1.0, 0.1254], ["N", 0.1667, 0.1667, 0.1254], ["N", 0.3333, 0.5, 0.1254], ["N", 0.5, 0.8333, 0.1254], ["N", 0.5, 0.3333, 0.1254], ["N", 0.6667, 0.6667, 0.1254], ["N", 0.8333, 1.0, 0.1254], ["N", 0.6667, 0.1667, 0.1254], ["N", 0.8333, 0.5, 0.1254], ["N", 0.0, 0.8333, 0.1254], ["N", 1.0, 0.3333, 0.1254], ["Ga", 0.1667, 0.6667, 0.1675], ["Ga", 0.3333, 1.0, 0.1675], ["Ga", 0.1667, 0.1667, 0.1675], ["Ga", 0.3333, 0.5, 0.1675], ["Ga", 0.5, 0.8333, 0.1675], ["Ga", 0.5, 0.3333, 0.1675], ["Ga", 0.6667, 0.6667, 0.1675], ["Ga", 0.8333, 1.0, 0.1675], ["Ga", 0.6667, 0.1667, 0.1675], ["Ga", 0.8333, 0.5, 0.1675], ["Ga", 0.0, 0.8333, 0.1675], ["Ga", 1.0, 0.3333, 0.1675], ["N", 0.0, 0.5, 0.1812], ["N", 0.1667, 0.8333, 0.1812], ["N", 0.0, 0.0, 0.1812], ["N", 0.1667, 0.3333, 0.1812], ["N", 0.3333, 0.6667, 0.1812], ["N", 0.3333, 0.1667, 0.1812], ["N", 0.5, 0.5, 0.1812], ["N", 0.6667, 0.8333, 0.1812], ["N", 0.5, 0.0, 0.1812], ["N", 0.6667, 0.3333, 0.1812], ["N", 0.8333, 0.6667, 0.1812], ["N", 0.8333, 0.1667, 0.1812], ["Ga", 0.0, 0.5, 0.2233], ["Ga", 0.1667, 0.8333, 0.2233], ["Ga", 0.0, 0.0, 0.2233], ["Ga", 0.1667, 0.3333, 0.2233], ["Ga", 0.3333, 0.6667, 0.2233], ["Ga", 0.3333, 0.1667, 0.2233], ["Ga", 0.5, 0.5, 0.2233], ["Ga", 0.6667, 0.8333, 0.2233], ["Ga", 0.5, 0.0, 0.2233], ["Ga", 0.6667, 0.3333, 0.2233], ["Ga", 0.8333, 0.6667, 0.2233], ["Ga", 0.8333, 0.1667, 0.2233], ["N", 0.1667, 0.6667, 0.2371], ["N", 0.3333, 1.0, 0.2371], ["N", 0.1667, 0.1667, 0.2371], ["N", 0.3333, 0.5, 0.2371], ["N", 0.5, 0.8333, 0.2371], ["N", 0.5, 0.3333, 0.2371], ["N", 0.6667, 0.6667, 0.2371], ["N", 0.8333, 1.0, 0.2371], ["N", 0.6667, 0.1667, 0.2371], ["N", 0.8333, 0.5, 0.2371], ["N", 0.0, 0.8333, 0.2371], ["N", 1.0, 0.3333, 0.2371], ["H", 0.3333, 1.0, 0.259], ["H", 0.1667, 0.1667, 0.259], ["H", 0.3333, 0.5, 0.259], ["H", 0.5, 0.8333, 0.259], ["H", 0.6667, 0.6667, 0.259], ["H", 0.6667, 0.1667, 0.259], ["H", 0.8333, 0.5, 0.259], ["H", 0.0, 0.8333, 0.259], ["H", 1.0, 0.3333, 0.259], ["Si", 0.8432, 0.8762, 0.9492], ["N", 0.3172, 0.2832, 0.6996], ["O", 0.3913, 0.9986, 0.7373], ["N", 0.8288, 0.1133, 0.8495], ["O", 0.3489, 0.6723, 0.9581], ["N", 0.5259, 0.6963, 0.9104], ["Si", 0.4987, 0.7573, 0.711], ["Sc", 0.3108, 0.4611, 0.6774], ["O", 0.1888, 0.7214, 0.8304], ["Sc", 0.2488, 0.8165, 0.8732], ["Sc", 0.3949, 0.659, 0.7681], ["O", 0.2212, 0.9299, 0.783], ["O", 0.3328, 0.5802, 0.8093], ["Si", 0.2915, 0.8753, 0.7584], ["O", 0.6475, 0.3616, 0.8766], ["N", 0.5952, 0.1796, 0.8002], ["O", 0.7787, 0.9869, 0.7941], ["Sc", 0.0519, 0.7748, 0.8136], ["Sc", 0.021, 0.811, 0.7192], ["O", 0.7034, 0.8738, 0.962], ["Sc", 0.1756, 0.6684, 0.9366], ["O", 0.5044, 0.6353, 0.6918], ["Sc", 0.5147, 0.8501, 0.9344], ["Sc", 0.7323, 0.9602, 0.8833], ["Sc", 0.1082, 0.5144, 0.8071], ["Si", 0.9115, 0.7445, 0.8745], ["O", 0.4931, 0.4151, 0.9131], ["Si", 0.9828, 0.6526, 0.6551], ["O", 0.8676, 0.7879, 0.7415], ["O", 0.079, 0.8608, 0.8815], ["O", 0.1188, 0.7894, 0.6423], ["Sc", 0.6622, 0.1579, 0.6654], ["N", 0.0508, 0.405, 0.8574], ["O", 0.1813, 0.0893, 0.9209], ["O", 0.6769, 0.3713, 0.9574], ["Sc", 0.1831, 0.0999, 0.7864], ["O", 0.1655, 0.3233, 0.6453], ["Sc", 0.7426, 0.825, 0.7657], ["O", 0.6383, 0.8071, 0.6423], ["O", 0.8318, 0.1787, 0.6427], ["O", 0.6552, 0.4872, 0.6883], ["O", 0.9955, 0.924, 0.8016], ["O", 0.8386, 0.6526, 0.6422], ["O", 0.4995, 0.0204, 0.9597], ["O", 0.5494, 0.2103, 0.6945], ["O", 0.9108, 0.6518, 0.8476], ["O", 0.3619, 0.2458, 0.8704], ["Si", 0.2577, 0.2041, 0.8431], ["Sc", 0.9989, 0.3224, 0.9338], ["Sc", 0.6765, 0.1989, 0.9322], ["O", 0.6271, 0.3231, 0.7489], ["Si", 0.9903, 0.2309, 0.8632], ["O", 0.1796, 0.8274, 0.9599], ["Si", 0.1541, 0.1689, 0.7154], ["O", 0.1565, 0.7618, 0.74], ["Sc", 0.0409, 0.0281, 0.8903], ["O", 0.1784, 0.525, 0.7659], ["O", 0.1929, 0.4776, 0.9122], ["O", 0.332, 0.8499, 0.9143], ["O", 0.4153, 0.9411, 0.8473], ["O", 0.5282, 0.8762, 0.6866], ["O", 0.3899, 0.2052, 0.7724], ["O", 0.506, 0.5569, 0.8562], ["O", 0.6035, 0.8161, 0.7376], ["Sc", 0.3308, 0.009, 0.937], ["O", 0.0905, 0.6184, 0.8924], ["O", 0.9705, 0.6556, 0.6897], ["Sc", 0.4007, 0.0272, 0.8122], ["O", 0.9102, 0.4813, 0.7384], ["O", 0.9807, 0.1841, 0.8981], ["O", 0.8293, 0.726, 0.9596], ["O", 0.8614, 0.9148, 0.9161], ["Sc", 0.4844, 0.5078, 0.8152], ["O", 0.8196, 0.2887, 0.6914], ["Si", 0.5074, 0.8292, 0.6527], ["O", 0.286, 0.1284, 0.9671], ["Si", 0.167, 0.5286, 0.8803], ["O", 0.6282, 0.2866, 0.6409], ["N", 0.0872, 0.1514, 0.8512], ["O", 0.6468, 0.0195, 0.9121], ["Si", 0.5537, 0.2856, 0.7819], ["N", 0.1675, 0.2977, 0.9575], ["O", 0.1506, 0.4685, 0.6935], ["Sc", 0.9876, 0.308, 0.6718], ["O", 0.3812, 0.8322, 0.7814], ["O", 0.3636, 0.6886, 0.6435], ["O", 0.9979, 0.0062, 0.9639], ["O", 0.0383, 0.1787, 0.695], ["O", 0.5736, 0.668, 0.7855], ["O", 0.9108, 0.341, 0.7976], ["Sc", 0.6606, 0.6342, 0.6658], ["O", 0.3468, 0.6872, 0.7258], ["Sc", 0.3843, 0.5131, 0.9324], ["Sc", 0.4259, 0.1838, 0.7276], ["Si", 0.4964, 0.2982, 0.8917], ["O", 0.1375, 0.1581, 0.7497], ["O", 0.5237, 0.9747, 0.6396], ["O", 0.8307, 0.1971, 0.9594], ["Si", 0.4887, 0.672, 0.8748], ["O", 0.3074, 0.3102, 0.816], ["O", 0.4933, 0.4851, 0.6442], ["O", 0.2547, 0.0671, 0.8287], ["Sc", 0.1197, 0.5622, 0.7288], ["O", 0.8484, 0.3452, 0.9111], ["O", 0.5842, 0.8201, 0.856], ["O", 0.5278, 0.5333, 0.962], ["O", 0.987, 0.9859, 0.6406], ["N", 0.3251, 0.6554, 0.8685], ["O", 0.3231, 0.1662, 0.6421], ["Sc", 0.4882, 0.3109, 0.6666], ["O", 0.6191, 0.4376, 0.797], ["O", 0.4805, 0.17, 0.9126], ["O", 0.8604, 0.8571, 0.8644], ["O", 0.9921, 0.6089, 0.7921], ["O", 0.9823, 0.5099, 0.6438], ["O", 0.1313, 0.0129, 0.704], ["Sc", 0.6751, 0.5302, 0.9356], ["Sc", 0.7625, 0.1519, 0.8092], ["Sc", 0.1412, 0.1163, 0.6617], ["O", 0.0384, 0.5013, 0.9593], ["Sc", 0.8543, 0.4654, 0.879], ["O", 0.8301, 0.6293, 0.9001], ["Sc", 0.3998, 0.7628, 0.8297], ["Sc", 0.8906, 0.9773, 0.8277], ["Si", 0.1616, 0.1454, 0.9516], ["Sc", 0.8308, 0.4457, 0.7773], ["Sc", 0.7498, 0.4009, 0.7108]]}, "definitions": "The barrier for holes is the channel's valence edge less the insulator's, and that for electrons is the insulator's conduction edge less the channel's. By our own rule, the glass's valence edge passes over one filled level for every 20 anions, which in oxides usually puts it 0.2 to 0.7 eV under the highest, and with nitrogen can put it further. Its conduction edge passes over up to as many empty levels that are spread over fewer than ten atoms.", "run_times": ["r²SCAN and HSE06 on the channel's crystal (4 atoms): 11 s on 16 vCPUs (Intel Xeon).", "melt, quench and vibrations of the glass with PET-MAD, 6 runs (113 atoms): 1,718 to 2,060 s each on 4 vCPUs (AMD EPYC).", "r²SCAN relaxation of the glass in the DFT code, 6 runs (113 atoms): 241 to 870 s each on 16 vCPUs (Intel Xeon).", "levels of the glass in the DFT code, once with HSE06 and twice with dielectric-dependent PBE0, 6 runs (113 atoms): 326 to 711 s each on 16 vCPUs (AMD EPYC, Intel Xeon).", "melt and quench of the insulator on the channel with PET-MAD, 10 runs (295 atoms): 1,313 to 1,963 s each on 16 vCPUs (AMD EPYC).", "r²SCAN relaxation of the stack in the DFT code, 10 runs (385 atoms): 329 to 1,426 s each on 16 vCPUs (AMD EPYC, Intel Xeon)."]}